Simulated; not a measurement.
{"subject": "A step of wet etching: the Si–H bond of Si(GeH₃)₂(SiH₃)–H, attacked in water by H₂O₂, as an oxidant, with 3 further water molecules", "context": "The cluster is a free molecule that stands for one site of SiGe, with no lattice to hold it. The etchant is met in peroxide baths. Clusters and etchants are crossed systematically, so this needn't be a workable etch, and one step's rate isn't a film's etch rate.", "cluster_smiles": "[SiH3][Si:1]([GeH3])([GeH3])[H:2]", "etchant_smiles": "[OH:3][OH:4]", "numbered_atoms": "1 is the centre, 2 leaves it, and 3 or an atom like it attacks, and parts from 4. Protons on N, O, S and halogens are free to move, so the names are of the starting forms.", "total_charge": 0, "method": {"search": "A learned potential (OrbMol-v2), with a correction for the solvent that we fitted to DFT, searched at random for the complexes, intermediates and saddles, with protons passing directly or by way of the other molecules. It kept only paths on which the named etchant breaks the named bond, though a water may bind the centre too, and which leave the cluster's other bonds whole. So an attack by another of the molecules, on another bond or on a capping group may be faster. Most of that search ran on a quicker network that we taught to copy the potential, which then refined the lowest. A further search sought only a 1,2-shift, in which the oxidant's O binds one end of the bond, and the other end moves on to it as the oxidant splits. All structures are closed shells, so no path by way of radicals, or of the solid's own electrons and holes, was searched.", "structures_and_vibrations": "B3LYP-D4 in PySCF, in a C-PCM continuum of water with SMD's radii (but at least 2 Å for metals), then converged the lowest candidates, followed each saddle downhill to both its ends by relaxations in short steps, and gave the vibrations, by differences of its forces. Its basis is def2-SVP on H to F, and def2-TZVP on heavier atoms without the main groups' f functions, with diffuse functions on N, chalcogens and halogens. Every structure, vibration and energy here is from DFT or beyond. ", "energies": "Final energies are single points by PySCF, in the def2-TZVPD basis with density fitting, in SMD's continuum of water at 25 °C, with SMD18's radii for Br and I and at least 2 Å for each metal. Elements past Kr have def2's scalar-relativistic core potentials, and there is no other relativity, no spin–orbit coupling and no counterpoise correction. The second continuum is C-PCM, with 1.2 times the van der Waals radii (1.32 Å for H, and at least 2.4 Å for metals) and no surface tensions. The values in a vacuum are on the same structures. There most ions with two or more negative charges don't bind their last electrons, which only the basis holds in. CCSD(T) is a composite estimate of its basis limit in a vacuum, with ωB97M-V's solvation energy added: Hartree–Fock in quadruple zeta, MP2's correlation extrapolated from triple and quadruple zeta (both by PySCF), and Psi4's DLPNO-CCSD(T) less its local MP2 in triple zeta, with its normal cut-offs, but for a tight one on pairs and looser ones on triples. The bases are jun-cc-pV(n+d)Z for H, B to F and Al to Cl, cc-pwCVnZ for the d block, and aug-cc-pwCVnZ less its highest diffuse shell for the heavier p block, with core potentials from Cu on. The d block's outer cores and the heavier p block's d shells are correlated, and other cores are frozen. On 14 small reactions of ours, the local approximation was 0.014 eV (0.6% of their mean size) from canonical CCSD(T) on average, and at most 0.04 eV (3%), and bound every complex a little too weakly. ωB97M-V was repeated in def2-QZVPPD, as a check of the basis. Psi4 repeated ωB97M-V as a second code, with PCMSolver's IEF-PCM on the same spheres, in the median of five tilings. It began from PySCF's orbitals in a small basis, and took from PySCF SMD's surface tensions and any core potentials' integrals.", "charges_and_bond_orders": "Charges, Wiberg's bond orders (both in intrinsic atomic orbitals) and frontier levels are ωB97M-V's in SMD. Atoms are numbered by their lines in that point's own structure, and angles are in degrees.", "free_energies": "A free energy adds to each method's energy the zero-point and thermal terms of a rigid rotor and harmonic oscillator, with Grimme's free-rotor entropy for soft modes, at 1 mol/L. Each state is the lowest arrangement that was found for it, with no symmetry number or entropy of conformers, so values are for one bond. Changes of conformer and of hydrogen bonds, the moves of protons away from an intermediate's centre or within the reactants' and products' complexes, and a metal's uptake of water are all taken to be fast.", "barriers_and_rates": "The barrier is the largest rise in free energy along the path, from the separate reactants, their complex, or any intermediate that is reached before that rise's top. B3LYP-D4, with estimated thermal terms, judges which minima off the path are so reached. But where such a minimum seemed deep enough to raise the barrier, and its way in lay within about 30 kJ/mol of that top, ωB97M-V at 25 °C settles it for all methods. Every method's barrier is along the path that is lowest by ωB97M-V, which needn't be its own lowest. Rates are Eyring's, with no tunnelling or recrossing. The continuum is that of pure water at 25 °C at every temperature, which is a rough stand-in for a hot or concentrated bath, and its own entropy is counted in the energy. Bringing molecules together costs a gas's entropy here, so a barrier from the separate reactants probably grows too fast with temperature, by roughly 15 kJ/mol in 100 K, and these rates give no reliable activation energy."}, "known_errors": "These calculations missed their check against measurements, in every method. On 31 measured rates of molecules in water, ωB97M-V's barriers are 13 kJ/mol (17%) off on average, which is over a hundredfold in rate. It orders 49 of 53 clearly different pairs of molecules' rates rightly, but its differences are about as far off as the measured ones are large. Against 19 etch rates of Si, Ge and their compounds, each taken as one site's barrier, it's 27 kJ/mol (30%) off, and orders only 16 of 21 clear pairs rightly, so it doesn't predict selectivities. Its 22 activation energies are 30 kJ/mol (51%) too low on average. No molecule tested an oxidation, fluoride's attack on Si, or any bond of Si or Ge but Si–O, and nothing tested HfO₂, ZrO₂, a low-k film or any III–V compound but AlN. For Si–Si and Si–H bonds, ωB97M-V's barriers are 4 kJ/mol (5%) off on average against five etch rates of silicon, in baths with no oxidant. In our oxidations by peroxides, ωB97M-V is on average 14 kJ/mol (about 12% of the barrier) above CCSD(T) at 100 highest saddles whose O–O is over 1.7 Å, by up to 49, but on average level with it at 292 shorter ones. So a barrier with a long O–O is probably too high, and its choice between two mechanisms with unlike O–O lengths is unreliable. The products' complex is the lowest oxidised form that was found, which may lie further steps beyond the last saddle. In our own tests, three new searches in place of the one, with an earlier and less thorough way of following them up, moved 102 barriers by 4 kJ/mol (6%) on average, 13 of them by over 10, and by at most 26. Converging and vibrating the structures again in a triple-zeta basis on every atom moved 21 smaller cases' barriers by 1.2 kJ/mol (1.4%) on average, and by at most 4. The forces leave out the grid's response. Adding it, on a finer grid, moved 34 structures' free energies by 0.3 kJ/mol on average (0.4% of a typical barrier), and by at most 3.", "separate_reactants": {"about": "The zero of every level is the cluster alone at 1 mol/L, and the etchant together with its waters at 1 mol/L, each in the continuum.", "cluster": {"centre": "Si2", "centre's_charge": 0.09, "centre's_neighbours": [{"atoms": "Si2–H8", "group": "H, which leaves", "length_ang": 1.49, "bond_order": 0.96, "charge": -0.1}, {"atoms": "Si2–Si1", "group": "SiH₃", "length_ang": 2.343, "bond_order": 1.0, "charge": 0.41, "angle_from_the_leaving_atom": 109}, {"atoms": "Si2–Ge3", "group": "GeH₃", "length_ang": 2.392, "bond_order": 0.99, "charge": 0.25, "angle_from_the_leaving_atom": 109}, {"atoms": "Si2–Ge4", "group": "GeH₃", "length_ang": 2.392, "bond_order": 0.99, "charge": 0.25, "angle_from_the_leaving_atom": 109}], "highest_filled_eV": -9.526, "lowest_empty_eV": 1.182}, "etchant_with_its_waters": {"molecules": "H₂O₂ + 3 H₂O", "highest_filled_eV": -10.452}}, "mechanism": "oxidation in several steps", "lowest_path_found": [{"point": "the reactants' complex", "molecules": "Ge₂Si₂H₁₀ + H₂O₂ + 3 H₂O", "free_energy_at_25_C_kJ_per_mol": {"ωB97M-V": 30.4, "PBE0-D3(BJ)": 29.2, "r²SCAN-D4": 30.8, "LC-ωPBE-D3(BJ)": 29.0, "ωB97M-V in C-PCM": 46.4}, "energy_without_thermal_terms_by_ωB97M-V_kJ_per_mol": -24.7, "centre": "Si2", "centre's_charge": 0.08, "centre's_neighbours": [{"atoms": "Si2–H5", "group": "H, which leaves", "length_ang": 1.487, "bond_order": 0.96, "charge": -0.1}, {"atoms": "Si2–Si1", "group": "SiH₃", "length_ang": 2.343, "bond_order": 1.0, "charge": 0.42, "angle_from_the_leaving_atom": 109}, {"atoms": "Si2–Ge3", "group": "GeH₃", "length_ang": 2.393, "bond_order": 0.99, "charge": 0.24, "angle_from_the_leaving_atom": 109}, {"atoms": "Si2–Ge4", "group": "GeH₃", "length_ang": 2.392, "bond_order": 0.99, "charge": 0.24, "angle_from_the_leaving_atom": 109}]}, {"point": "saddle 1", "what": "Between the two ends of its descents, Si2–O6 forms, H20 moves from O6 to O8 and H22 moves from O8 to O10.", "unstable_mode_per_cm": "498i", "that_mode_mostly_changes": ["O8–H22", "O10–H22"], "free_energy_at_25_C_kJ_per_mol": {"ωB97M-V": 102.6, "PBE0-D3(BJ)": 96.9, "r²SCAN-D4": 83.7, "LC-ωPBE-D3(BJ)": 108.6, "ωB97M-V in C-PCM": 106.4}, "energy_without_thermal_terms_by_ωB97M-V_kJ_per_mol": 56.5, "note": "By ωB97M-V, with the thermal terms, it lies under a neighbouring minimum, and so is no barrier from that side.", "centre": "Si2", "centre's_charge": 0.37, "centre's_neighbours": [{"atoms": "Si2–H5", "group": "H, which leaves", "length_ang": 1.493, "bond_order": 0.9, "charge": -0.15}, {"atoms": "Si2–Si1", "group": "SiH₃", "length_ang": 2.341, "bond_order": 0.97, "charge": 0.36, "angle_from_the_leaving_atom": 119}, {"atoms": "Si2–Ge3", "group": "GeH₃", "length_ang": 2.538, "bond_order": 0.75, "charge": 0.02, "angle_from_the_leaving_atom": 90}, {"atoms": "Si2–Ge4", "group": "GeH₃", "length_ang": 2.406, "bond_order": 0.93, "charge": 0.19, "angle_from_the_leaving_atom": 123}, {"atoms": "Si2–O6", "group": "O(O)", "length_ang": 1.97, "bond_order": 0.32, "charge": -0.5, "hydrogen_bonds_accepted": 2, "angle_from_the_leaving_atom": 87}], "other_changing_bonds": [{"atoms": "O8–H20", "length_ang": 1.021, "bond_order": 0.67}, {"atoms": "O8–H22", "length_ang": 1.245, "bond_order": 0.39}, {"atoms": "O10–H22", "length_ang": 1.177, "bond_order": 0.45}]}, {"point": "intermediate 1", "what": "an adduct", "molecules": "Ge₂Si₂H₁₁O₂⁻ + H₃O⁺ + 2 H₂O", "free_energy_at_25_C_kJ_per_mol": {"ωB97M-V": 106.4, "PBE0-D3(BJ)": 101.6, "r²SCAN-D4": 88.9, "LC-ωPBE-D3(BJ)": 113.6, "ωB97M-V in C-PCM": 110.6}, "energy_without_thermal_terms_by_ωB97M-V_kJ_per_mol": 54.8, "centre": "Si2", "centre's_charge": 0.38, "centre's_neighbours": [{"atoms": "Si2–H5", "group": "H, which leaves", "length_ang": 1.494, "bond_order": 0.9, "charge": -0.15}, {"atoms": "Si2–Si1", "group": "SiH₃", "length_ang": 2.341, "bond_order": 0.97, "charge": 0.36, "angle_from_the_leaving_atom": 119}, {"atoms": "Si2–Ge3", "group": "GeH₃", "length_ang": 2.542, "bond_order": 0.75, "charge": 0.01, "angle_from_the_leaving_atom": 90}, {"atoms": "Si2–Ge4", "group": "GeH₃", "length_ang": 2.406, "bond_order": 0.93, "charge": 0.19, "angle_from_the_leaving_atom": 123}, {"atoms": "Si2–O6", "group": "O(O)", "length_ang": 1.956, "bond_order": 0.33, "charge": -0.51, "hydrogen_bonds_accepted": 2, "angle_from_the_leaving_atom": 87}]}, {"point": "saddle 2", "what": "Between the two ends of its descents, H5–O7 forms, Si2–H5 breaks and O6–O7 breaks.", "unstable_mode_per_cm": "556i", "that_mode_mostly_changes": ["H5–O7", "O6–O7"], "free_energy_at_25_C_kJ_per_mol": {"ωB97M-V": 144.3, "PBE0-D3(BJ)": 130.5, "r²SCAN-D4": 99.8, "LC-ωPBE-D3(BJ)": 165.0, "ωB97M-V in C-PCM": 145.9}, "energy_without_thermal_terms_by_ωB97M-V_kJ_per_mol": 101.1, "centre": "Si2", "centre's_charge": 0.41, "centre's_neighbours": [{"atoms": "Si2–H5", "group": "H, which leaves", "length_ang": 1.546, "bond_order": 0.7, "charge": -0.1}, {"atoms": "Si2–Si1", "group": "SiH₃", "length_ang": 2.344, "bond_order": 0.96, "charge": 0.36, "angle_from_the_leaving_atom": 122}, {"atoms": "Si2–Ge3", "group": "GeH₃", "length_ang": 2.486, "bond_order": 0.81, "charge": 0.09, "angle_from_the_leaving_atom": 89}, {"atoms": "Si2–Ge4", "group": "GeH₃", "length_ang": 2.399, "bond_order": 0.95, "charge": 0.18, "angle_from_the_leaving_atom": 122}, {"atoms": "Si2–O7", "group": "O(O)", "length_ang": 1.858, "bond_order": 0.41, "charge": -0.53, "hydrogen_bonds_accepted": 1, "angle_from_the_leaving_atom": 63}], "other_changing_bonds": [{"atoms": "H5–O7", "length_ang": 1.808, "bond_order": 0.16}, {"atoms": "O6–O7", "length_ang": 1.649, "bond_order": 0.74}], "other_imaginary_modes_counted_as_real_per_cm": ["62i"]}, {"point": "the products' complex", "molecules": "Ge₂Si₂H₁₀O + 4 H₂O", "free_energy_at_25_C_kJ_per_mol": {"ωB97M-V": -383.0, "PBE0-D3(BJ)": -381.8, "r²SCAN-D4": -383.6, "LC-ωPBE-D3(BJ)": -385.3, "ωB97M-V in C-PCM": -377.2}, "energy_without_thermal_terms_by_ωB97M-V_kJ_per_mol": -441.1, "centre": "Si2", "centre's_charge": 0.58, "centre's_neighbours": [{"atoms": "Si2–H5", "group": "H(O), which leaves", "length_ang": 2.312, "bond_order": 0, "charge": 0.38}, {"atoms": "Si2–Si1", "group": "SiH₃", "length_ang": 2.352, "bond_order": 0.95, "charge": 0.37}, {"atoms": "Si2–Ge3", "group": "GeH₃", "length_ang": 2.397, "bond_order": 0.96, "charge": 0.2}, {"atoms": "Si2–Ge4", "group": "GeH₃", "length_ang": 2.4, "bond_order": 0.95, "charge": 0.19}, {"atoms": "Si2–O7", "group": "OH", "length_ang": 1.674, "bond_order": 0.75, "charge": -0.89, "hydrogen_bonds_accepted": 1}]}], "barrier": {"at_25_C_kJ_per_mol": {"ωB97M-V": 144.3, "PBE0-D3(BJ)": 130.5, "r²SCAN-D4": 99.8, "LC-ωPBE-D3(BJ)": 165.0, "ωB97M-V in C-PCM": 145.9}, "range_over_the_methods_kJ_per_mol": 65.2, "that_range_as_percent_of_ωB97M-V's_barrier": 45, "by_ωB97M-V_it_runs": "from the separate reactants to saddle 2", "its_parts_by_ωB97M-V_kJ_per_mol": {"energy_in_a_vacuum": 69.5, "the_continuum": 31.6, "zero_point_energy": -6.5, "thermal_enthalpy": 2.6, "minus_T_times_entropy": 47.1}, "the_same_rise_by_the_structures'_B3LYP-D4_kJ_per_mol": 136.5, "the_same_rise_in_repeats_kJ_per_mol": {"ωB97M-V/def2-QZVPPD": 146.3, "ωB97M-V by Psi4": 144.5}}, "rates": [{"celsius": 25, "barrier_by_ωB97M-V_kJ_per_mol": 144.3, "log10_of_the_rate_per_second_with_1_mol_per_L_of_etchant": {"ωB97M-V": -12.5, "PBE0-D3(BJ)": -10.1, "r²SCAN-D4": -4.7, "LC-ωPBE-D3(BJ)": -16.1, "ωB97M-V in C-PCM": -12.8}, "log10_of_the_dilute_rate_constant_from_the_separate_reactants_by_ωB97M-V_L_per_mol_s": -12.5}, {"celsius": 80, "barrier_by_ωB97M-V_kJ_per_mol": 153.9, "log10_of_the_rate_per_second_with_1_mol_per_L_of_etchant": {"ωB97M-V": -9.9, "PBE0-D3(BJ)": -7.9, "r²SCAN-D4": -3.3, "LC-ωPBE-D3(BJ)": -13.0, "ωB97M-V in C-PCM": -10.1}}], "another_path": {"mechanism": "oxidation in one step", "points": ["the reactants' complex", {"point": "saddle 3", "what": "Between the two ends of its descents, Si2–O6 forms, H5–O6 forms, Si2–H5 breaks and O6–O7 breaks.", "unstable_mode_per_cm": "541i", "that_mode_mostly_changes": ["H5–O6", "O6–O7"], "free_energy_at_25_C_kJ_per_mol": {"ωB97M-V": 147.7, "PBE0-D3(BJ)": 135.3, "r²SCAN-D4": 105.9, "LC-ωPBE-D3(BJ)": 167.9, "ωB97M-V in C-PCM": 153.8}, "energy_without_thermal_terms_by_ωB97M-V_kJ_per_mol": 101.4, "centre": "Si2", "centre's_charge": 0.39, "centre's_neighbours": [{"atoms": "Si2–H5", "group": "H, which leaves", "length_ang": 1.548, "bond_order": 0.71, "charge": -0.11}, {"atoms": "Si2–Si1", "group": "SiH₃", "length_ang": 2.413, "bond_order": 0.86, "charge": 0.27, "angle_from_the_leaving_atom": 90}, {"atoms": "Si2–Ge3", "group": "GeH₃", "length_ang": 2.4, "bond_order": 0.94, "charge": 0.18, "angle_from_the_leaving_atom": 123}, {"atoms": "Si2–Ge4", "group": "GeH₃", "length_ang": 2.399, "bond_order": 0.95, "charge": 0.18, "angle_from_the_leaving_atom": 121}, {"atoms": "Si2–O6", "group": "O(O)", "length_ang": 1.88, "bond_order": 0.39, "charge": -0.53, "hydrogen_bonds_accepted": 1, "angle_from_the_leaving_atom": 63}], "other_changing_bonds": [{"atoms": "H5–O6", "length_ang": 1.815, "bond_order": 0.15}, {"atoms": "O6–O7", "length_ang": 1.641, "bond_order": 0.75}]}, "the products' complex"], "barrier_at_25_C_kJ_per_mol": {"ωB97M-V": 147.7, "PBE0-D3(BJ)": 135.3, "r²SCAN-D4": 105.9, "LC-ωPBE-D3(BJ)": 167.9, "ωB97M-V in C-PCM": 153.8}}, "rival_saddles": [{"between_the_same_states_as": "saddle 3", "point": "saddle 4", "what": "Between the two ends of its descents, Si2–O7 forms, H5–O7 forms, Si2–H5 breaks, O6–O7 breaks, H21 moves from O7 to O10, H23 moves from O8 to O6, H25 moves from O9 to O8 and H26 moves from O10 to O9.", "unstable_mode_per_cm": "830i", "that_mode_mostly_changes": ["H5–O7", "Si2–H5"], "free_energy_at_25_C_kJ_per_mol": {"ωB97M-V": 178.5, "PBE0-D3(BJ)": 138.8, "r²SCAN-D4": 98.0, "LC-ωPBE-D3(BJ)": 201.3, "ωB97M-V in C-PCM": 186.7}, "energy_without_thermal_terms_by_ωB97M-V_kJ_per_mol": 134.5, "centre": "Si2", "centre's_charge": 0.12, "centre's_neighbours": [{"atoms": "Si2–H5", "group": "H, which leaves", "length_ang": 1.636, "bond_order": 0.55, "charge": 0.05}, {"atoms": "Si2–Si1", "group": "SiH₃", "length_ang": 2.347, "bond_order": 0.99, "charge": 0.44, "angle_from_the_leaving_atom": 101}, {"atoms": "Si2–Ge3", "group": "GeH₃", "length_ang": 2.393, "bond_order": 0.99, "charge": 0.28, "angle_from_the_leaving_atom": 106}, {"atoms": "Si2–Ge4", "group": "GeH₃", "length_ang": 2.393, "bond_order": 0.99, "charge": 0.27, "angle_from_the_leaving_atom": 105}, {"atoms": "Si2–O7", "group": "OH(O)", "length_ang": 2.86, "bond_order": 0.13, "charge": -0.48, "hydrogen_bonds_accepted": 0, "angle_from_the_leaving_atom": 10}], "other_changing_bonds": [{"atoms": "H5–O7", "length_ang": 1.279, "bond_order": 0.37}, {"atoms": "O6–O7", "length_ang": 1.828, "bond_order": 0.57}]}], "net_reaction": {"about": "That bond's reaction with the neutral reagent, between separate molecules in the continuum with no explicit water, each at 1 mol/L but for water, which is pure. The path's own products may differ from these, as by taking up water. Against eight measured equilibria, ωB97M-V's net reactions are 28 kJ/mol (109%) too favourable for the four in which HF replaces a borate's OH, and 6 (47%) off on average for the rest.", "smiles": "OO + [SiH3][SiH]([GeH3])[GeH3] >> O + O[Si]([SiH3])([GeH3])[GeH3]", "free_energy_at_25_C_kJ_per_mol": {"ωB97M-V": -395.1, "PBE0-D3(BJ)": -388.6, "r²SCAN-D4": -391.3, "LC-ωPBE-D3(BJ)": -395.4, "CCSD(T)": -406.1, "ωB97M-V in C-PCM": -392.8}, "energy_without_thermal_terms_by_ωB97M-V_kJ_per_mol": -411.1}, "starts_in_the_search": 11851, "series": ["Si–H, with SiH₃ or GeH₃ on the centre, in which what changes is the number of GeH₃ groups on the centre", "Si(GeH₃)₂(SiH₃)–H with each etchant"], "structures_ang": {"the separate cluster": ["Si -1.937 -0.608 0.933", "Si -0.317 0.484 -0.358", "Ge 1.332 1.467 1.070", "Ge 0.727 -1.076 -1.842", "H -2.601 0.336 1.872", "H -1.293 -1.685 1.732", "H -2.983 -1.226 0.074", "H -0.971 1.559 -1.157", "H 0.694 2.475 2.049", "H 2.033 0.369 1.898", "H 2.407 2.207 0.246", "H 1.813 -0.384 -2.692", "H 1.397 -2.203 -1.029", "H -0.302 -1.716 -2.797"], "the reactants' complex": ["Si -3.513 0.179 1.104", "Si -1.233 -0.223 0.747", "Ge 0.052 0.710 2.538", "Ge -0.827 -2.576 0.607", "H -0.816 0.417 -0.529", "O 0.382 1.823 -2.787", "O 1.340 1.084 -3.573", "O 2.485 -0.555 -0.257", "O 1.156 -1.372 -2.490", "O 1.846 2.154 -0.487", "H -4.339 -0.383 0.002", "H -3.938 -0.459 2.378", "H -3.794 1.638 1.198", "H -0.660 0.494 3.889", "H 1.445 0.051 2.620", "H 0.253 2.229 2.335", "H 0.675 -2.890 0.763", "H -1.300 -3.139 -0.751", "H -1.589 -3.318 1.726", "H 0.884 2.011 -1.954", "H 1.232 0.152 -3.228", "H 2.188 -0.889 0.603", "H 2.279 0.406 -0.244", "H 0.244 -1.627 -2.280", "H 1.577 -1.165 -1.617", "H 1.350 2.516 0.266", "H 2.619 2.733 -0.581"], "saddle 1": ["Si 2.250 0.820 1.508", "Si 1.127 0.669 -0.540", "Ge 3.311 0.514 -1.822", "Ge 0.429 -1.509 -1.287", "H 0.776 1.923 -1.270", "O -0.653 0.789 0.296", "O -0.876 2.083 0.922", "O -1.433 -0.908 2.084", "O -2.977 0.196 -0.963", "O -3.483 -1.476 0.937", "H 3.135 -0.369 1.663", "H 1.378 0.880 2.715", "H 3.138 2.018 1.546", "H 4.205 1.797 -1.727", "H 3.144 0.337 -3.369", "H 4.314 -0.631 -1.459", "H 1.578 -2.513 -1.029", "H 0.192 -1.500 -2.816", "H -0.844 -2.101 -0.639", "H -1.053 -0.220 1.432", "H -1.059 2.660 0.158", "H -2.505 -1.248 1.550", "H -1.609 -0.441 2.917", "H -3.541 0.985 -0.958", "H -2.105 0.486 -0.581", "H -3.398 -0.853 0.131", "H -3.440 -2.387 0.599"], "intermediate 1": ["Si 2.232 0.832 1.500", "Si 1.112 0.679 -0.549", "Ge 3.311 0.516 -1.814", "Ge 0.427 -1.502 -1.301", "H 0.781 1.935 -1.287", "O -0.663 0.801 0.263", "O -0.897 2.100 0.875", "O -1.390 -0.948 2.141", "O -2.968 0.171 -0.908", "O -3.500 -1.456 0.912", "H 3.090 -0.375 1.674", "H 1.361 0.926 2.706", "H 3.146 2.009 1.526", "H 4.186 1.814 -1.748", "H 3.161 0.295 -3.357", "H 4.329 -0.603 -1.412", "H 1.582 -2.501 -1.048", "H 0.188 -1.490 -2.831", "H -0.843 -2.105 -0.656", "H -1.038 -0.265 1.499", "H -0.979 2.690 0.103", "H -2.632 -1.307 1.508", "H -1.535 -0.481 2.979", "H -3.545 0.950 -0.894", "H -2.083 0.474 -0.546", "H -3.363 -0.792 0.098", "H -3.475 -2.366 0.567"], "saddle 2": ["Si -0.452 -2.806 0.332", "Si 0.683 -0.911 -0.455", "Ge 2.376 -2.126 -1.810", "Ge -0.413 0.191 -2.282", "H 1.829 -0.250 0.344", "O -1.408 0.599 1.165", "O 0.185 0.284 0.879", "O -1.627 2.943 0.136", "O 1.070 2.906 0.393", "O -1.390 0.839 3.744", "H -1.715 -2.499 1.059", "H 0.415 -3.582 1.265", "H -0.790 -3.706 -0.806", "H 1.799 -3.093 -2.886", "H 3.341 -3.005 -0.959", "H 3.319 -1.170 -2.600", "H -1.837 0.692 -1.943", "H 0.396 1.429 -2.739", "H -0.535 -0.743 -3.509", "H -1.400 0.695 2.179", "H -1.781 0.061 4.175", "H -0.655 3.133 0.101", "H -1.533 1.539 0.760", "H 1.598 2.914 -0.420", "H 0.905 1.953 0.578", "H -1.898 2.833 -0.790", "H -0.482 0.884 4.088"], "the products' complex": ["Si -0.379 -2.431 2.653", "Si 0.116 -0.719 1.118", "Ge 1.363 1.015 2.206", "Ge 1.450 -1.612 -0.666", "H -1.653 -0.392 -0.334", "O -2.143 -0.878 -1.821", "O -1.301 -0.040 0.539", "O -0.467 0.566 -3.384", "O -1.274 2.674 0.163", "O 0.750 2.299 -1.654", "H 0.882 -3.011 3.188", "H -1.179 -1.913 3.796", "H -1.157 -3.522 2.004", "H 2.490 0.395 3.060", "H 0.459 1.852 3.138", "H 2.010 1.971 1.182", "H 0.650 -2.595 -1.547", "H 2.651 -2.379 -0.069", "H 2.006 -0.495 -1.574", "H -1.915 -1.812 -1.951", "H -1.360 1.712 0.371", "H -1.546 -0.377 -2.438", "H -0.927 1.106 -4.043", "H 0.065 2.497 -0.968", "H -0.996 3.086 0.995", "H 1.427 1.788 -1.183", "H -0.020 1.215 -2.781"], "saddle 3": ["Si 1.141 1.433 3.148", "Si 0.369 0.389 1.115", "Ge -0.110 -1.785 2.012", "Ge -1.589 1.729 0.763", "H 1.705 0.736 0.414", "O 0.560 -0.161 -0.672", "O -0.635 -0.997 -1.425", "O -0.753 0.192 -3.701", "O 0.620 2.103 -2.345", "O 0.404 -3.365 -1.480", "H 1.504 2.871 2.949", "H 2.373 0.785 3.698", "H 0.139 1.414 4.259", "H -1.097 -2.612 1.155", "H 1.182 -2.630 2.136", "H -0.713 -1.683 3.434", "H -1.208 3.115 0.183", "H -2.597 1.100 -0.227", "H -2.348 1.996 2.085", "H -0.205 -0.207 -4.395", "H -0.210 -1.922 -1.488", "H -0.658 -0.581 -2.366", "H -0.269 1.009 -3.417", "H 0.048 2.767 -1.929", "H 0.675 1.375 -1.683", "H 0.310 -3.722 -0.581", "H 1.362 -3.350 -1.642"], "saddle 4": ["Si -1.219 -3.511 -0.474", "Si 0.194 -1.698 0.002", "Ge 1.858 -2.145 1.662", "Ge 1.016 -0.574 -1.943", "H -0.851 -0.643 0.689", "O -2.174 2.053 1.477", "O -1.346 0.493 1.003", "O -1.728 3.256 -0.883", "O 0.999 3.197 -0.852", "O 0.965 1.721 1.435", "H -0.422 -4.584 -1.127", "H -2.304 -3.083 -1.393", "H -1.814 -4.040 0.779", "H 2.799 -3.251 1.143", "H 2.682 -0.872 1.933", "H 1.195 -2.615 2.970", "H 1.573 -1.612 -2.938", "H -0.131 0.204 -2.615", "H 2.139 0.405 -1.556", "H -3.059 1.656 1.533", "H -0.456 0.937 1.187", "H -2.099 2.692 -1.578", "H -1.952 2.796 -0.026", "H 1.307 2.613 -1.563", "H 0.012 3.223 -0.950", "H 1.086 2.254 0.606", "H 1.730 1.126 1.477"]}, "run_times": ["search by a learned potential (OrbMol-v2) plus a model of solvation, 2 runs (27 atoms): 335 to 546 s each on 32 vCPUs (AMD EPYC, Intel Xeon).", "convergence of saddles, with the descents to their ends, by B3LYP-D4 in C-PCM water, in PySCF, 4 runs (27 atoms): 704 to 1,321 s each on 8 vCPUs (AMD EPYC).", "relaxation of the lowest candidates by B3LYP-D4 in C-PCM water, in PySCF, 6 runs (15 to 27 atoms): 45 to 590 s each on 8 vCPUs (AMD EPYC).", "vibrations by B3LYP-D4 in C-PCM water, in PySCF, 7 runs (27 atoms): 464 to 665 s each on 32 vCPUs (AMD EPYC, Intel Xeon).", "def2-TZVPD single points in PySCF, in four functionals in SMD water, and in ωB97M-V also in C-PCM and a vacuum, 13 runs (3 to 27 atoms): 18 to 1,235 s each on 4 vCPUs (AMD EPYC, Intel Xeon).", "search by a learned potential (OrbMol-v2) plus a model of solvation, 4 runs (13 to 15 atoms): 23 to 167 s each on 16 vCPUs (AMD EPYC).", "relaxation of the lowest candidates by B3LYP-D4 in C-PCM water, in PySCF, 4 runs (3 to 14 atoms): 17 to 130 s each on 4 vCPUs (AMD EPYC).", "vibrations by B3LYP-D4 in C-PCM water, in PySCF, 2 runs (14 to 15 atoms): 179 to 206 s each on 16 vCPUs (AMD EPYC).", "vibrations by B3LYP-D4 in C-PCM water, in PySCF, 3 runs (3 to 13 atoms): 7 to 184 s each on 4 vCPUs (AMD EPYC, Intel Xeon).", "search by a learned potential (OrbMol-v2) plus a model of solvation, 2 runs (3 to 4 atoms): 10 to 60 s each on 4 vCPUs (AMD EPYC).", "ωB97M-V/def2-QZVPPD single point in SMD water, in PySCF, 7 runs (27 atoms): 252 to 483 s each on 16 vCPUs (AMD EPYC, Intel Xeon).", "ωB97M-V/def2-QZVPPD single point in SMD water, in PySCF, 2 runs (13 to 14 atoms): 65 to 116 s each on 4 vCPUs (AMD EPYC)."]}